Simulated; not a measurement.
{"formula": "SrSiO3", "space_group": "Pm-3m", "property": "dielectric response", "method": {"name": "r²SCAN perturbation theory, at 0 K", "program": "dft", "known_error": "In our tests against measurements, in r²SCAN, electronic permittivities of main-group and closed-shell compounds were typically 4% too high (65 crystals), and static ones from 20 to 40 were 16% off (20, mostly measured at room temperature)."}, "notes": ["The indices and the reflectance, at normal incidence, hold well below the gap and above the vibrations, and the polarisability is by Clausius and Mossotti's relation.", "Tensors have x along a and y in the plane of a and b, and a Born tensor is that of the atom at its site's listed position, with a row for each direction of the field.", "The listed frequencies are harmonic, at Γ and transverse, with each degenerate set given once. Stability away from Γ wasn't calculated.", "The remaining notes are on the crystal's structure and ground state.", "The gap in r²SCAN is typically 20 to 30% too narrow, by our tests."], "caution": "The crystal's structure or ground state is in some doubt; see the notes after the results.", "structure": {"cell": {"a": 3.658}, "sites": [["Sr", "1a", 0, 0, 0], ["Si", "1b", 0.5, 0.5, 0.5], ["O", "3c", 0, 0.5, 0.5]], "relaxed_in": "r²SCAN", "starting_structure": "a guess, made by putting other elements into a known structure and scaling its cell"}, "values": {"static_permittivity": 20.6, "electronic_permittivity": 3.67, "ionic_permittivity": 16.9, "refractive_index": 1.92, "principal_refractive_indices": [1.916, 1.916, 1.916], "birefringence": 0.0, "reflectance_below_the_gap": 0.099, "electronic_polarisability_Å3_per_formula_unit": 5.5, "static_permittivity_tensor": [[20.6, 0, 0], [0, 20.6, 0], [0, 0, 20.6]], "electronic_permittivity_tensor": [[3.67, 0, 0], [0, 3.67, 0], [0, 0, 3.67]], "born_charges_e": [{"site": "Sr", "mean": 2.59}, {"site": "Si", "mean": 4.25}, {"site": "O", "mean": -2.28, "tensor": [[-3.15, 0, 0], [0, -1.85, 0], [0, 0, -1.85]]}], "infrared_active_frequencies_cm-1": [255, 342, 634], "permittivity_that_each_adds": [4.54, 12.3, 0.13], "other_optical_frequencies_cm-1": [399], "highest_polar_longitudinal_frequency_cm-1": 783}, "measured": ["Measured on SrSiO3 (monoclinic): refractive index 1.599 (at 589 nm, smaller of two listed indices).", "Measured on SrSiO3 (amorphous): refractive index 1.633 (at 589 nm).", "Measured on SrSiO3 (C2/c): static permittivity 7 (approximate value)."], "ground_state": {"method": "r²SCAN", "program": "dft", "energy_above_hull_meV_per_atom": 278, "magnetic_order": "none"}, "notes_on_the_results": {"notes": ["Of the 16.9 that the ions add to the mean permittivity, 12.3 comes from the vibration at 342 cm⁻¹ (kinetic energy 70% Si and 30% O) and 4.54 from that at 255 cm⁻¹ (46% Sr, 41% O and 13% Si). The polar vibrations' mean frequency, weighted by what each adds and taken over inverse squares, is 311 cm⁻¹.", "The lowest optical vibration's kinetic energy is 46% Sr, 41% O and 13% Si, and the highest one's 100% O.", "The structure's symmetry forbids piezoelectricity.", "The remaining notes are on the crystal's structure and ground state.", "The crystal's relaxation began in space group Pnma with 20 atoms in the primitive cell, and ended within 0.03 Å of the higher symmetry of space group Pm-3m.", "The crystal lies 278 meV per atom above another structure of this formula, a measured one (COD 2006166) in space group C2/c."]}, "run_times": {"this_property": ["r²SCAN DFPT Γ-point phonons, permittivity and Born charges with their ground state (5 atoms, 256 k-points, further k-points of its own for the field's response): 24 s on 4 vCPUs (Intel Xeon)."]}}